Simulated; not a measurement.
{"film": "amorphous Ga–Zn oxide (Ga:Zn = 1:5)", "defect": "two H in an oxygen vacancy", "method": "Plane-wave PAW DFT in VASP 6.6.1, with the potentials In_d, Ga_d_GW, Zn, O and H, at 450 eV, in a periodic amorphous cell of about 72 metal atoms, made self-consistent at the one k-point (¼, ¼, ¼). Each run begins with a rough one in PBEsol, which in a charged cell gives a BRMIX warning, as it starts from neutral atoms. Every run is a single point at a structure that r²SCAN relaxed in our DFT code, in a cell that a learned potential had quenched. A defect's structure is a minimum from a search about one site. It needn't be the lowest there, nor its charge the stable one. The cell has one defect for about 100 O, and a uniform background cancels any charge. Its O are matched to the perfect film's by the least movement, which also names any vacant site, and a distance from the defect is from the nearest of that site and its H. r²SCAN and LAK are meta-GGAs, and HSE06 is a screened hybrid. A shift is a core electron's binding energy, as XPS sees it, less its element's mean in the perfect cell. An initial-state shift has no hole, and is that of the depth of r²SCAN's 1s level, for the metals too. A shift with the hole comes from the cost in total energy of taking an electron from one atom's O 1s, In 3d, Ga 2p or Zn 2p shell and out of the cell, while the valence electrons relax, without spin, and the atoms and the other core electrons are held. That cost less the 1s level's depth is set against its mean over eight O, or two atoms of that metal, drawn at random from the perfect cell, and the difference is added to the initial-state shift. A defect's cell is aligned with the perfect one on the levels of the half of the atoms that lie furthest from the defect. The atoms described are any hydroxyl's O, the nearest metal to any H on metal and, where electrons are trapped, the nearby metal or pair of metals whose spheres gain most s electrons in r²SCAN. Beside an H, those must also match the metals that hold the electrons in our DFT code. If that leaves no O or no metal, the most changed one is added, which is that within 4 Å whose 1s level the defect moves most, up or down. In, Ga and Zn count as bonded to O within 2.65, 2.35 and 2.5 Å, and to H within 2.45, 2.2 and 2.25, and H to O within 1.3.", "film's_making": "The film is modelled by 7 cubic, periodic and stoichiometric cells of 150 atoms, with no surface and no hydrogen of their own. A learned potential cooled each from a melt, at 30 K/ps from 1,900 to 700 K, at no pressure. Most compositions were cooled more slowly, but those like this one then tend to crystallise. 1 more of this film's cells was dropped for beginning to crystallise. r²SCAN relaxed the cells to zero pressure, though a cube keeps a shear stress of about 1 GPa, and aged them: it put a vacancy (neutral, and +2) or a proton at each O, or a hydride beside each metal atom, relaxed, undid that and relaxed again, and kept any form that was over 0.04 eV lower with no O–O or metal–metal bond. A wider search can still find lower ones. A sputtered or ALD film isn't made so, and its structure may differ.", "known_errors": "An initial-state shift can have the wrong sign beside a defect: in our first 450 or so defects, r²SCAN's hole added 0.4 to 1.0 eV at a hydroxyl, and took 0.3 to 1.0 eV from a metal with trapped electrons, 0.2 ± 0.1 from a hydride's metal and 0.1 ± 0.2 from an O beside a vacancy. Beside a charged defect that was alone, with no free carriers, the shifts would be roughly 0.2 eV higher for each positive charge and lower for each negative one, which can be 100% of them, and that isn't added. The few drawn atoms leave the zero of the shifts with a hole unsure by about 0.04 eV, or 8% of a shift of 0.5 eV. In five defects' cells, a cutoff of 600 eV or four k-points moved r²SCAN's shifts by at most 0.01 eV, or 2% of their mean size. Between gases, such shifts were within about 5% of those of PySCF with all electrons, though each metal had only two or three gases. No larger cell was tried, and no second code has repeated a film.", "lab_check": "Against hydroxyls' measured O 1s shifts in eight crystalline hydroxides and oxyhydroxides, r²SCAN's were 14% (0.16 eV) off on average, mostly too small, which passes our bar of 25%. LAK's and HSE06's were 12% off. In amorphous InGaZnO₄, ZnGa₂O₄ and ZnAl₂O₄, seven separations of O 1s from a metal's line, less the same in that metal's own oxide, were 92% (0.23 eV) off in r²SCAN, which misses that bar, though the sources themselves scatter by 0.1 to 0.3 eV. The shifts of metal–metal bonds in GaSe and InSe had the right sign and were 33% too small, but are too few for a test. No shift at a vacancy or a hydride was checked.", "series": "XPS shifts: pairs of H in oxygen vacancies in amorphous Ga–Zn oxide (Ga:Zn = 1:5)", "cell": {"name": "cell 6, site 100, from a later search", "atoms_with_no_defect": "Ga12 Zn60 O78", "side_Å": 12.24, "film's_density_g/cm³": 5.27}, "charge": "0", "hydrogen_is": "two H on metals", "metals_about_the_vacant_site_in_the_perfect_film": "GaZn3", "atoms_within_4_Å_of_the_defect_or_described_below,_by_their_numbers_in_this_cell,_xyz_in_Å": "the vacant site: 0.24 -0.13 -0.22; H 149: 0.00 0.00 0.00; H 150: 2.00 0.81 -1.50; Ga 3: -1.46 -0.56 -0.51; Zn 51: 2.24 -0.51 -2.55; Zn 55: 2.85 0.83 -0.02; Zn 22: 0.05 1.30 1.12; Zn 30: 1.90 -2.26 -0.17; O 130: 1.88 1.32 1.60; O 139: -1.36 -1.71 -1.90; O 85: -2.55 0.87 -0.80; O 148: -2.35 -1.33 0.89; O 116: 4.21 -0.28 -2.99; O 98: 4.54 1.77 -0.54; O 145: 3.30 -1.01 0.34; O 140: 0.70 -0.37 -3.86; O 84: 0.06 2.54 -2.89; O 133: 0.21 -3.16 0.39; O 120: -0.35 3.10 0.36; Zn 56: 1.65 3.67 -2.86; Zn 38: 3.65 1.24 -4.21; O 121: -1.18 1.43 2.64; O 81: 2.17 -2.36 -2.09; Ga 9: 0.35 1.41 -4.26; Zn 61: 4.15 3.37 -1.64; O 83: 3.52 3.08 -3.46; O 86: 2.41 4.18 -1.11; Zn 43: -2.27 -0.33 2.61; Zn 25: -1.62 -3.10 0.99; Zn 20: 5.62 0.48 -1.86; Zn 40: -1.18 3.13 -1.46; O 104: 1.96 1.51 -5.18; Zn 63: -1.08 -1.05 -3.68; Ga 6: 2.11 0.42 3.17", "atoms": [{"line": "O 1s of atom 81", "is": "the most changed O within 4 Å", "neighbours_(and_how_many_O_each_metal_has)": "Zn at 1.90 Å (4 O), Zn at 1.91 Å (3 O), Zn at 1.94 Å (4 O), Zn at 2.07 Å (4 O)", "from_the_defect_Å": 3.23, "in_the_perfect_film": "Zn at 1.85 Å (4 O), Zn at 2.01 Å (4 O), Zn at 2.04 Å (4 O), Zn at 2.07 Å (4 O)", "moved_from_there_Å": 0.7, "initial-state_shift_in_r²SCAN_eV": -0.07, "of_which_the_change_from_the_perfect_film_eV": 0.36, "shift_with_the_hole_eV": {"r²SCAN": 0.02, "LAK": -0.01, "HSE06": -0.03}}, {"line": "Ga 2p of atom 3", "is": "the nearest metal to an H on metal", "neighbours": "O at 1.81, 1.82 and 1.83 Å; H at 1.65 Å; nearest metal Zn at 2.89 Å", "from_the_defect_Å": 1.65, "in_the_perfect_film": "O at 1.81, 1.82, 1.84 and 1.85 Å; nearest metal Zn at 2.85 Å", "moved_from_there_Å": 0.12, "initial-state_shift_in_r²SCAN_eV": 0.02, "of_which_the_change_from_the_perfect_film_eV": 0.58, "shift_with_the_hole_eV": {"r²SCAN": -0.12, "LAK": -0.13, "HSE06": -0.12}}, {"line": "Zn 2p of atom 51", "is": "the nearest metal to an H on metal", "neighbours": "O at 1.91, 2.02 and 2.03 Å; H at 1.70 Å; nearest metal Zn at 2.79 Å", "from_the_defect_Å": 1.7, "in_the_perfect_film": "O at 1.89, 1.96, 2.04 and 2.11 Å; nearest metal Zn at 2.75 Å", "moved_from_there_Å": 1.1, "initial-state_shift_in_r²SCAN_eV": 0.43, "of_which_the_change_from_the_perfect_film_eV": 0.29, "shift_with_the_hole_eV": {"r²SCAN": 0.11, "LAK": 0.1, "HSE06": 0.08}}], "other_atoms_within_4_Å": {"columns": "the atom (and its neighbours), its distance from the defect in Å, its initial-state shift in r²SCAN, and the change in that from the perfect film, in eV", "rows": ["Zn 55 (3 O and 1 H, was 4 O) 1.71 0.15 0.55", "Zn 22 (3 O and 1 H, was 4 O) 1.71 0.62 0.74", "Zn 30 (4 O, was 5 O) 2.70 -0.21 -0.04", "O 130 (GaZn2) 2.80 -0.10 0.10", "O 139 (GaZn2) 2.81 -0.09 0.28", "O 85 (GaZn2, was GaZn3) 2.82 -0.28 0.01", "O 148 (GaZn2, was GaZn3) 2.85 -0.21 -0.09", "O 116 (Zn4) 2.88 0.03 0.19", "O 98 (GaZn3) 2.88 0.54 0.06", "O 145 (Zn4) 2.90 -0.50 -0.14", "O 140 (GaZn3, was GaZn2) 2.94 0.06 0.29", "O 84 (GaZn2) 2.94 -0.02 0.16", "O 133 (GaZn2) 3.10 -0.28 0.22", "O 120 (Zn4) 3.14 0.57 0.21", "Zn 56 (4 O) 3.19 -0.13 0.02", "Zn 38 (4 O, was 5 O) 3.20 -0.04 0.02", "O 121 (GaZn3) 3.23 0.13 0.01", "Ga 9 (4 O) 3.27 0.05 0.20", "Zn 61 (4 O) 3.34 0.03 0.07", "O 83 (Zn4) 3.36 0.13 0.02", "O 86 (Zn4) 3.42 0.07 -0.05", "Zn 43 (4 O) 3.47 0.03 -0.15", "Zn 25 (4 O) 3.64 0.00 0.20", "Zn 20 (4 O) 3.65 0.12 0.36", "Zn 40 (4 O, was 5 O) 3.65 -0.21 0.24", "O 104 (GaZn3) 3.74 -0.01 -0.06", "Zn 63 (4 O) 3.82 -0.05 0.25", "Ga 6 (4 O) 3.84 -0.23 -0.15"]}, "initial-state_shifts_in_r²SCAN_of_the_cell's_77_O": {"mean_change_from_the_perfect_film_of_the_16_within_4_Å_eV": 0.1, "greatest_eV": {"here": 0.88, "at_the_same_sites_in_the_perfect_film": 0.97}, "number_over_+0.8_eV": {"here": 3, "at_the_same_sites_in_the_perfect_film": 1}}, "mean_seconds_for_one_hole_on_16_vCPUs,_with_the_last_two_starting_from_r²SCAN's_orbitals": {"the start in PBEsol": 147, "r²SCAN": 229, "LAK": 256, "HSE06": 1952}, "run_times": ["r²SCAN ground state, with core levels and field gradients, in VASP, 2 runs (150 to 151 atoms): 452 to 636 s each on 16 vCPUs (AMD EPYC).", "single points with a core hole in r²SCAN, then LAK, then HSE06, in VASP, 3 runs (151 atoms): 2,193 to 3,049 s each on 16 vCPUs (Intel Xeon).", "LAK ground state, with core levels and field gradients, in VASP (151 atoms): 404 s on 16 vCPUs (AMD EPYC).", "HSE06 ground state, with core levels and field gradients, in VASP (151 atoms): 2,545 s on 16 vCPUs (AMD EPYC)."]}